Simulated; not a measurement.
{"formula": "HfCo3B", "space_group": "Pm-3m", "property": "relaxed structure and formation energy", "method": {"name": "r²SCAN", "program": "dft", "known_error": "On magnetic metals in our tests, it missed measured formation enthalpies by 0.08 eV per atom and volumes by 2% on average. Its competing phases and elements may have used any of our builds. Put on one zero, their energies agreed within 0.13 meV per atom in nine of ten, but about one magnetic run in fifty ended in another state."}, "notes": ["A learned potential took the relaxation's first steps, and DFT finished it. No distortion of lower symmetry was looked for, except any that an order of spins or orbitals brings, so the crystal may be unstable against one.", "The values with spin–orbit coupling rest on a further run, with no atom moved and the spins started along c. All the others leave it out.", "The hull is built from a list of measured and predicted phases of these elements, in the same method. Most of those were relaxed by a learned potential and then loosely by DFT, which in a few left the potential's cell as it was.", "In our tests the cohesive energies of 22 transition metals missed by 0.4 eV per atom on average, and a compound carries its elements' errors in proportion.", "The states at the Fermi level are averaged over about 0.1 eV.", "The formation energy is relative to hcp Hf, ferromagnetic fcc Co (lower in r²SCAN than its usual form) and α-rhombohedral B.", "Our list of phases has no other structure of this formula, so none was compared.", "r²SCAN puts the magnetic metals Cr, Fe and Co too low in energy beside many of their compounds, so one that has been made can seem unstable, most of all where that element is among its competing phases. In our tests, the formation energies of CoSb, Co₂P, Zr₂Co, HfCo₂, FeGe, FeSi and Cr₃Si lay about 0.1 to 0.2 eV per atom above measured ones, but those of Pt's alloys with Cr or Fe (CrPt₃, FePt, FePt₃ and Fe₃Pt) lay about as far below.", "r²SCAN can give a metal moments that are too large, or that the real one lacks, and can choose the wrong order."], "caution": "Some of these results are doubtful; see the notes after them.", "structure": {"cell": {"a": 3.841}, "sites": [["Hf", "1a", 0, 0, 0], ["Co", "3c", 0, 0.5, 0.5], ["B", "1b", 0.5, 0.5, 0.5]], "relaxed_in": "r²SCAN", "before_relaxation": {"source": "a calculated one from the Alexandria database", "space_group": "Pm-3m", "cell": {"a": 3.854}, "sites": [["Hf", "1a", 0, 0, 0], ["Co", "3c", 0, 0.5, 0.5], ["B", "1b", 0.5, 0.5, 0.5]]}}, "values": {"formation_energy_eV_per_atom": -0.303, "energy_above_hull_meV_per_atom": 120, "cohesive_energy_eV_per_atom": 5.65, "band_gap_eV": 0.0, "states_at_fermi_level_per_eV_per_atom": 0.25, "unenhanced_sommerfeld_coefficient_mJ_per_K2_per_mol_of_atoms": 0.6, "density_g_per_cm3": 10.73, "volume_Å3_per_atom": 11.33, "magnetic_order": "antiferromagnetic", "kind_of_order_is_decided_in_this_method": true, "net_moment_μB_per_formula_unit": 0.0, "formation_energy_with_spin_orbit_eV_per_atom": -0.306, "band_gap_with_spin_orbit_eV": 0.0, "dimensions_of_bonding": 3, "is_polar": false, "nearest_neighbours_Å": {"Co–B": 1.92, "Hf–Co": 2.72}, "neighbours": {"Hf": "12 Co at 2.72 Å [cuboctahedron]", "Co": "2 B at 1.92 Å (180° apart), 4 Hf at 2.72 Å and 8 Co at 2.72 Å", "B": "6 Co at 1.92 Å [BCo₆ octahedron]"}, "shortest_distances_of_other_pairs_Å": {"Hf–Hf": 3.84}, "lowest_mixture_of_other_formulas": [{"formula": "Hf6Co23", "space_group": "Fm-3m", "share_of_atoms": 0.483, "formation_energy_eV_per_atom": -0.211, "structure_is_from": "the Materials Project"}, {"formula": "HfB2", "space_group": "P6/mmm", "share_of_atoms": 0.3, "formation_energy_eV_per_atom": -1.07, "structure_is_from": "the Materials Project"}, {"formula": "Co", "share_of_atoms": 0.217}], "energy_above_that_mixture_meV_per_atom": 120}, "notes_on_the_results": {"notes": ["The relaxed crystal is itself among the listed phases, one built by analogy with a form of HfRh₃B.", "In its magnetic order, a distortion strains the crystal by up to 1.8%, which is averaged out in the structure that is given.", "It has no gap, as the valence and conduction bands overlap, by at least 0.29 eV.", "With spin–orbit coupling it has no gap, as the valence and conduction bands overlap by at least 0.23 eV. Without it there is none, as they overlap by at least 0.29 eV. The two overlaps come from different k-points, so a change in them needn't all be the coupling's."]}, "run_times": {"relaxation_and_ground_state": ["The learned potential PET-OMat, first guess at the structure, which DFT may not use (5 atoms): 7 s on 4 vCPUs (Intel Xeon).", "r²SCAN single point, 12 runs: from 4 s (5 atoms, 9×9×9 k-mesh, light settings) to 25 s (10 atoms, 432 k-points, spin-polarised, light settings) on 4 vCPUs, summing to 2.5 min.", "r²SCAN single point (10 atoms, 9×9×9 k-mesh, spin-polarised): 8 s on 16 vCPUs (AMD EPYC).", "r²SCAN relaxation, 2 runs (5 atoms, 686 k-points): 8 s (6 steps) and 13 s (spin-polarised, 5 steps) on 4 vCPUs (AMD EPYC).", "r²SCAN relaxation (10 atoms, 7×7×7 k-mesh, spin-polarised, 5 steps): 9 s on 16 vCPUs (AMD EPYC).", "r²SCAN single point with band energies, 3 runs (10 atoms, 9×9×9 k-mesh, spin-polarised): from 11 s (bands at 33 k-points) to 27 s (bands at 688 k-points) on 16 vCPUs (AMD EPYC), summing to 53 s.", "r²SCAN single point with density of states (10 atoms, 243 k-points, 1,944-point k-mesh for the density of states, spin-polarised): 13 s on 16 vCPUs (AMD EPYC).", "r²SCAN+SOC single point with density of states (10 atoms, 243 k-points, 1,944-point k-mesh for the density of states): 2.0 min on 16 vCPUs (AMD EPYC).", "r²SCAN+SOC single point with band energies (10 atoms, 243 k-points, bands at 12 k-points): 55 s on 16 vCPUs (AMD EPYC).", "Together these used 80 vCPU-minutes."]}}